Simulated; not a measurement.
{"formula": "ZnInGaO4", "space_group": "R3m", "property": "a dopant's or impurity's charge states, levels and formation energy", "of": {"defect": "B on In's site"}, "series": ["Guests on In's site in ZnInGaO4 (R3m)", "B on In's site in different crystals"], "results": {"r²SCAN": {"method": {"name": "r²SCAN supercell at one k-point, searched from several starting structures in PBEsol, corrected for its size, and set against HSE06's band edges, with the energies of the states that are stable or nearly so from a larger supercell of 175 atoms", "program": "VASP 6.6.1 for the supercells and the alignment of the band edges, and our DFT code for the host's permittivities, gap in HSE06 and competing phases, with our own scripts for the search, the relaxations and the size correction", "known_error": "As it's run here, against 16 measured levels of s and p elements on a site (12 in Si or Ge), this method was 0.09 eV off on average, or 7% of the gap (34% at worst), where guessing mid-gap is 31% off. That passed our mark. It gave no value for 2 more. The tests of the method as it's run here weren't blind: the calculation, and our rules for which values count, were refined after results on those cases had been seen, though nothing was fitted to them. Formation energies were checked only for 8 interstitial 3d metals in Si, and were 0.43 eV (16%) from measured ones on average, and mostly too low.", "formation_energies": "They are VASP's, all raised by 0.03 eV, which is our DFT code's difference from it on single points at a charge of 0, each with its own elements. That is because VASP's PAW files here are lighter. At a charge of +3 the shifted energy still lies about 0.15 eV above our DFT code's."}, "values": {"host_band_gap_in_HSE06_eV": 3.03, "stable_charges": [2, 0], "further_charges_may_be_stable": true, "transition_levels": [{"charges": "+2/0", "above_valence_band_eV": 0.64, "below_conduction_band_eV": 2.38}], "formation_energy_with_fermi_level_at_valence_band_top_eV": {"+2": 1.68, "0": 2.96}, "formation_energy_with_fermi_level_in_mid_gap_eV": 2.96, "growth_for_these_energies": {"favours_the_defect": "most", "chemical_potentials_from_elements_at_0_K_eV": {"B": -2.19, "In": -0.02}, "in_equilibrium_with": ["the phases into which the crystal would decompose, in its place", "solid In₂O₃ from the Materials Project", "solid InBO₃ from the Materials Project"]}}, "bader_charges": {"method": "Bader's partition of r²SCAN's density in our DFT code, on VASP's structures and spins, in units of e. They are usually much smaller than formal charges.", "by_the_cell's_charge": {"+3": {"guest": 2.42, "atom_that_it_replaces": 1.96, "nearest_neighbours": [{"element": "O", "count": 4, "mean_charge": -1.23, "in_the_perfect_crystal": -1.31}]}, "+2": {"guest": 2.42, "atom_that_it_replaces": 1.96, "nearest_neighbours": [{"element": "O", "count": 4, "mean_charge": -1.28, "in_the_perfect_crystal": -1.31}]}, "0": {"guest": 2.41, "atom_that_it_replaces": 1.96, "nearest_neighbours": [{"element": "O", "count": 3, "mean_charge": -1.5, "in_the_perfect_crystal": -1.3}]}}}, "second_code": {"method": "Our DFT code repeated the stable states in r²SCAN as single points on VASP's structures and spins, with its own PAW files and its own energies of the elements. It then searched each for a lower electronic state, with the spin free and the atoms held. The structures, the band edges, any change in a larger supercell and any hydrogen-like estimate are taken from the first calculation, so those aren't checked.", "levels_above_valence_band": {"(+2/0)": {"VASP_eV": 0.64, "dft_eV": 0.69, "difference_as_percent_of_the_gap": 1.6}}, "formation_energy_from_the_elements_in_mid_gap": {"VASP_eV": 0.77, "dft_eV": 0.8, "difference_as_percent": 3.5}, "search_by_charge": {"+3": "It found no state more than 0.05 eV lower.", "+2": "It found no state more than 0.05 eV lower.", "0": "It found no state more than 0.05 eV lower."}}}, "HSE06": {"method": {"name": "HSE06 supercell at one k-point, with the atoms relaxed from where r²SCAN left them after a search in PBEsol, and also from where the other hybrid did, and corrected for its size, with r²SCAN's changes of energy in a larger supercell of 175 atoms", "program": "Our DFT code, after the semilocal runs in VASP 6.6.1, with our own scripts for the search, the relaxations and the size correction", "known_error": "As it's run here, against 18 measured levels of s and p elements on a site (13 in Si or Ge), this method was 0.08 eV off on average, or 9% of the gap (36% at worst), and mostly too high, where guessing mid-gap is 32% off. That passed our mark. The tests of the method as it's run here weren't blind: the calculation, and our rules for which values count, were refined after results on those cases had been seen, though nothing was fitted to them."}, "values": {"host_band_gap_eV": 3.06, "stable_charges": [2, 0], "further_charges_may_be_stable": true, "transition_levels": [{"charges": "+2/0", "above_valence_band_eV": 0.85, "below_conduction_band_eV": 2.21}]}}, "DD-RSH-CAM": {"method": {"name": "DD-RSH-CAM supercell at one k-point, with the atoms relaxed from where r²SCAN left them after a search in PBEsol, and also from where the other hybrid did, and corrected for its size, with r²SCAN's changes of energy in a larger supercell of 175 atoms", "program": "Our DFT code, after the semilocal runs in VASP 6.6.1, with our own scripts for the search, the relaxations and the size correction", "known_error": "As it's run here, against 16 measured levels of s and p elements on a site (13 in Si or Ge), this method was 0.10 eV off on average, or 10% of the gap (42% at worst), and mostly too high, where guessing mid-gap is 31% off. That passed our mark. It gave no value for 2 more. The tests of the method as it's run here weren't blind: the calculation, and our rules for which values count, were refined after results on those cases had been seen, though nothing was fitted to them."}, "values": {"host_band_gap_eV": 4.49, "stable_charges": [2, 0], "further_charges_may_be_stable": true, "transition_levels": [{"charges": "+2/0", "above_valence_band_eV": 1.95, "below_conduction_band_eV": 2.54}]}}}, "agreement": "The functionals r²SCAN, HSE06 and DD-RSH-CAM agree that this defect can turn positive (a donor level), and that it is stable at a charge of +2 and 0. A level counts here however deep it is, and needn't dope the crystal. Further charges may be stable in each. The one level that can be compared is (+2/0): r²SCAN, HSE06 and DD-RSH-CAM put it 21%, 28% and 43% of the way up their gaps, and differ by 22% of the gap. These results aren't independent: the hybrids start from r²SCAN's structures and spins, or from each other's, and try no other charge, and r²SCAN takes HSE06's band edges.", "formation_energy_from_the_elements_in_mid_gap": {"about": "The guest comes from its element at 0 K, and any atom that it replaces returns to its own, so no compound limits their chemical potentials. The Fermi level is in the middle of HSE06's gap, and each method has its own lowest charge there. The elements have r²SCAN's structures and magnetic orders in each method, but for weak moments and moves worth under 0.05 eV, and any change that r²SCAN found in a larger supercell is added in each. Unless it's noted otherwise, the r²SCAN and rev-vdW-DF2 values are VASP's, shifted by our DFT code's difference from it on single points in r²SCAN. The HSE06 value comes from the same code and supercells as its levels, with no dispersion forces. The rev-vdW-DF2 value comes from single points in VASP on r²SCAN's structures and spins, at each charge within 0.5 eV of the lowest in r²SCAN. HSE06's and rev-vdW-DF2's formation energies haven't been checked against measurements.", "r²SCAN": {"program": "VASP, shifted towards our DFT code", "charge": 0, "energy_eV": 0.8}, "HSE06": {"program": "our DFT code", "charge": 0, "energy_eV": 0.4, "by_charge_with_fermi_level_at_valence_band_top_eV": {"+2": -1.29, "0": 0.4}}, "rev-vdW-DF2": {"program": "VASP, shifted towards our DFT code", "charge": 0, "energy_eV": 0.39}, "agreement": {"on_the_sign": "they agree", "spread_eV": 0.41, "spread_as_percent_of_the_mean_size": 77}}, "explaining_quantities": {"about": "These are for the first supercell, and the charges that came out stable, except those whose energy is only an estimate. Each functional relaxes from the last one's structure, and stops once it's predicted to gain under 8 meV more (16 in r²SCAN, after its first step), so distances may be a few hundredths of an Å off its own minimum, or still the last one's. One k-point can split bonds that should be equal, by as much as 6% for a soft centre in a narrow gap, and so a splitting of that size doesn't show a real distortion. A guest's move off its site may be false too. Orbitals are Kohn–Sham ones at the supercell's one k-point, which misses the band edges, and count from that functional's own valence-band top with no correction for the cell's charge, so they aren't transition levels. The nearest atoms needn't all be bonded.", "host_band_edges_on_r²SCAN's_structure_with_the_mean_potentials_aligned": {"r²SCAN": {"valence_band_top_eV": 0.0, "conduction_band_bottom_eV": 1.76}, "HSE06": {"valence_band_top_eV": -0.96, "conduction_band_bottom_eV": 2.07}}, "host_static_permittivity_in_r²SCAN_principal_values": [9.4, 9.4, 13.0], "r²SCAN": {"moments_and_shares": "within VASP's atomic spheres", "nearest_atoms_of_the_replaced_atom_Å": {"O": [2.18, 2.18, 2.19, 2.19, 2.19, 2.19]}, "by_charge": {"+3": {"is_settled": false, "nearest_atoms_Å": {"O": [1.48, 1.49, 1.5, 1.54, 2.46], "In": [2.76]}, "guest_off_its_site_Å": 0.76, "largest_move_of_a_host_atom_Å": 1.74, "the_cell's_moment_μB": 1, "moment_on_the_guest_μB": -0.01, "highest_filled_orbital": {"eV": -0.18, "percent_on_the_guest": 0}, "lowest_empty_orbital": {"eV": 0.77, "percent_on_the_guest": 0}}, "+2": {"nearest_atoms_Å": {"O": [1.49, 1.5, 1.5, 1.52, 2.47], "In": [2.79]}, "guest_off_its_site_Å": 0.71, "largest_move_of_a_host_atom_Å": 1.72, "the_cell's_moment_μB": 0, "highest_filled_orbital": {"eV": 0.18, "percent_on_the_guest": 0}, "lowest_empty_orbital": {"eV": 2.52, "percent_on_the_guest": 0}}, "0": {"nearest_atoms_Å": {"O": [1.42, 1.43, 1.43, 2.67], "Zn": [2.83, 2.85]}, "guest_off_its_site_Å": 0.99, "largest_move_of_a_host_atom_Å": 0.49, "the_cell's_moment_μB": 0, "highest_filled_orbital": {"eV": -0.11, "percent_on_the_guest": 0}, "lowest_empty_orbital": {"eV": 2.64, "percent_on_the_guest": 1}}}}, "HSE06": {"moments_and_shares": "Hirshfeld's and Voronoi's, in our DFT code", "nearest_atoms_of_the_replaced_atom_Å": {"O": [2.18, 2.18, 2.18, 2.19, 2.19, 2.19]}, "by_charge": {"+3": {"is_settled": false, "nearest_atoms_Å": {"O": [1.48, 1.48, 1.49, 1.54, 2.46], "In": [2.73]}, "guest_off_its_site_Å": 0.76, "largest_move_of_a_host_atom_Å": 1.76, "the_cell's_moment_μB": 1, "moment_on_the_guest_μB": 0.0, "highest_filled_orbital": {"eV": -0.07, "percent_on_the_guest": 0}, "lowest_empty_orbital": {"eV": 2.34, "percent_on_the_guest": 1}}, "+2": {"nearest_atoms_Å": {"O": [1.49, 1.5, 1.5, 1.51, 2.46], "In": [2.76]}, "guest_off_its_site_Å": 0.73, "largest_move_of_a_host_atom_Å": 1.75, "the_cell's_moment_μB": 0, "highest_filled_orbital": {"eV": 0.31, "percent_on_the_guest": 1}, "lowest_empty_orbital": {"eV": 3.86, "percent_on_the_guest": 0}}, "0": {"nearest_atoms_Å": {"O": [1.42, 1.42, 1.42, 2.67], "Zn": [2.82, 2.83]}, "guest_off_its_site_Å": 1.01, "largest_move_of_a_host_atom_Å": 0.5, "the_cell's_moment_μB": 0, "highest_filled_orbital": {"eV": -0.07, "percent_on_the_guest": 0}, "lowest_empty_orbital": {"eV": 3.97, "percent_on_the_guest": 1}}}}, "DD-RSH-CAM": {"moments_and_shares": "Hirshfeld's and Voronoi's, in our DFT code", "nearest_atoms_of_the_replaced_atom_Å": {"O": [2.18, 2.18, 2.18, 2.18, 2.19, 2.19]}, "by_charge": {"+4": {"is_settled": false, "nearest_atoms_Å": {"O": [1.44, 1.44, 1.45, 1.67, 2.59, 2.59]}, "guest_off_its_site_Å": 0.86, "largest_move_of_a_host_atom_Å": 1.84, "the_cell's_moment_μB": 0, "highest_filled_orbital": {"eV": -0.15, "percent_on_the_guest": 0}, "lowest_empty_orbital": {"eV": 5.14, "percent_on_the_guest": 0}}, "+3": {"is_settled": false, "nearest_atoms_Å": {"O": [1.49, 1.49, 1.49, 1.5, 2.44], "In": [2.73]}, "guest_off_its_site_Å": 0.74, "largest_move_of_a_host_atom_Å": 1.83, "the_cell's_moment_μB": 1, "moment_on_the_guest_μB": 0.0, "highest_filled_orbital": {"eV": 0.15, "percent_on_the_guest": 1}, "lowest_empty_orbital": {"eV": 4.63, "percent_on_the_guest": 0}}, "+2": {"nearest_atoms_Å": {"O": [1.48, 1.49, 1.5, 1.51, 2.44], "In": [2.73]}, "guest_off_its_site_Å": 0.76, "largest_move_of_a_host_atom_Å": 1.79, "the_cell's_moment_μB": 0, "highest_filled_orbital": {"eV": 0.45, "percent_on_the_guest": 1}, "lowest_empty_orbital": {"eV": 5.34, "percent_on_the_guest": 0}}, "0": {"nearest_atoms_Å": {"O": [1.41, 1.41, 1.41, 2.67], "Zn": [2.81, 2.83]}, "guest_off_its_site_Å": 1.04, "largest_move_of_a_host_atom_Å": 0.51, "the_cell's_moment_μB": 0, "highest_filled_orbital": {"eV": 0.04, "percent_on_the_guest": 0}, "lowest_empty_orbital": {"eV": 5.46, "percent_on_the_guest": 1}}}}}, "structure": {"host": {"relaxed_in": "r²SCAN", "relaxed_by": "our DFT code", "cell": {"a": 3.311, "c": 25.765}, "sites": [["Zn", "3a", 0, 0, 0], ["In", "3a", 0, 0, 0.2157], ["Ga", "3a", 0, 0, 0.4317], ["O", "3a", 0, 0, 0.0977], ["O", "3a", 0, 0, 0.3553], ["O", "3a", 0, 0, 0.5074], ["O", "3a", 0, 0, 0.9235]], "starting_structure": "a calculated one from the Materials Project"}, "defect_in_r²SCAN": {"supercell_vectors_Å": [[-4.966, -8.601, 0.0], [4.966, -8.601, 0.0], [-1.655, -4.779, 8.588]], "the_16_nearest_atoms_from_the_guest_by_charge_Å": {"+3, not settled": [["O", 0.03, -0.99, 1.1], ["O", 1.3, -0.12, -0.72], ["O", -1.26, -0.25, -0.76], ["O", -0.13, 1.46, 0.48], ["O", -1.35, 1.66, 1.22], ["In", -1.62, -2.22, 0.25], ["In", 1.7, -2.17, 0.18], ["O", 1.87, 1.79, 1.45], ["O", 0.03, 0.87, -2.83], ["Ga", -1.55, -0.22, -2.77], ["Ga", 1.62, -0.2, -2.76], ["O", 0.04, -3.16, -0.79], ["Zn", 0.13, -1.09, 3.08], ["In", -3.25, 0.67, 0.05], ["In", 3.33, 0.69, 0.3], ["O", -3.24, -1.15, 1.2]], "+2": [["O", -0.51, 1.21, -0.72], ["O", -1.16, -0.84, 0.47], ["O", 0.88, 0.54, 1.09], ["O", 0.91, -0.94, -0.78], ["O", -0.67, -2.03, 1.24], ["In", 2.78, -0.2, 0.16], ["In", 1.03, 2.61, 0.22], ["O", -0.71, -0.34, -2.87], ["Ga", 1.04, -1.15, -2.79], ["In", 1.07, -3.02, 0.17], ["Ga", -0.62, 1.57, -2.74], ["O", -2.66, 1.07, 1.55], ["Zn", 0.96, 0.59, 3.06], ["O", 2.72, 1.74, -0.8], ["In", -2.31, 2.63, 0.24], ["O", 2.7, -2.08, 1.3]], "0": [["O", -1.23, 0.71, 0.09], ["O", 0.01, -1.42, 0.09], ["O", 1.24, 0.71, 0.1], ["O", -0.01, 0.0, 2.67], ["Zn", -1.64, 0.94, 2.11], ["Zn", 1.65, 0.94, 2.12], ["Zn", 0.01, -1.9, 2.13], ["O", 0.0, 2.06, -2.11], ["O", -1.79, -1.04, -2.12], ["O", 1.79, -1.03, -2.14], ["In", 1.59, 2.84, -1.0], ["In", -1.67, -2.8, -1.0], ["In", -3.26, -0.05, -1.02], ["In", -1.59, 2.85, -1.03], ["In", 1.67, -2.8, -1.05], ["In", 3.26, -0.05, -1.05]]}}}, "notes": {"on all the methods": ["Charges from +4 to −2 were calculated, in a supercell of 63 atoms whose images lie 9.9 Å apart. There, at one mean-value k-point, away from Γ, VASP relaxed 79 defect structures with PBEsol, and then, with r²SCAN, the best at each charge that the defect held. A relaxation stops, often at its first step in the second functional, once it is predicted to gain under 4 meV more in the first or 8 meV in the second (16 after its first step), and that gain is counted. One that runs out of steps may have up to 50 meV left. The size correction (after Kumagai and Oba) uses a static permittivity of 9.4 to 13.0 by axis. Of the structures in PBEsol, 36 began from random distortions, at charges of +3, +2 and 0, and 16 of these came to no usable end. Where PBEsol left other forms near the best there, the lowest few were relaxed in r²SCAN too. Last, five in PBEsol began from the best structure of a nearby charge. That stage, with its finds carried to nearby charges, lowered the first supercell's own state by 0.06 eV at +2.", "An electron that might trap itself beside it wasn't sought.", "Only the nearest neighbours are listed, so longer bonds may be left out.", "Every value leaves out spin–orbit coupling, which in r²SCAN narrows the host's gap by 0.02 eV (1%).", "The host was relaxed with its symmetry kept. On a coarser k-mesh that both codes took, VASP's gap with the supercell's PAW files differs from our DFT code's in HSE06 by −0.051 eV (−1.7%), and in DD-RSH-CAM by −0.065 eV (−1.5%). The conduction-band bottom is set by our DFT code's gap, so depths below it from VASP's cells would change by as much against VASP's own.", "DD-RSH-CAM's share of exact exchange comes from the electronic permittivity in r²SCAN, and wasn't made self-consistent. Fitted to the screening in the random-phase approximation on r²SCAN's bands, its inverse range is 1.45 Å⁻¹.", "The search can still miss a lower structure. In 91 settled defects of a random sample, twelve further random starting structures at each charge that they held lowered the least energy at some Fermi level by over 0.1 eV in 11, in r²SCAN's first supercell. The median of those falls was 0.4 eV (17% of the gap), and the largest 1.9 eV. Counting unstable charges too, 27 of 424 states fell by over 0.1 eV. This record's values include no such further random structures.", "At a charge of +2, the stage with random starts replaced the search's earlier state, for a gain of under 0.5 eV. That earlier state didn't go on to any larger supercell or hybrid, where it could be the lower. ", "To scale any error here, 0.1 eV is 3.3% of this crystal's gap in HSE06. The tests and other runs of ours that the methods' notes cite mostly used earlier builds of the programs."], "on r²SCAN": ["Aligned by the mean electrostatic potential, HSE06's valence-band top lies 0.96 eV below r²SCAN's, and its conduction-band bottom 0.32 eV above r²SCAN's, whose gap is 1.76 eV with the supercell's settings. Unless it is said below, a deep level stays put while those edges move, so its depth changes by that edge's shift.", "With r²SCAN, VASP also relaxed the states that are stable or nearly so in a larger supercell, of 175 atoms whose images lie 12.8 Å apart, and corrected them likewise. That changed their energies by −0.03 eV at +3, +0.12 eV at +2, −0.02 eV at +1 with the hole trapped, −0.03 eV at +1 with the hole trapped in another way and −0.11 eV at 0. The results include those changes, while the structures and the relaxation that follows a capture are the first cell's. Any other charge takes the change of the nearest one that was repeated without a trapped carrier. Counting from the valence-band top, the first cell alone gave (+3/+2) at 0.40 eV; (+2/0) at 0.76 eV. Not all of that is settled. A still larger cell might move (+3/+2), (+2/0) and the formation energy by up to as much again, either way.", "The level (+2/0) takes more than one electron at once, but there the charge +1 lies 0.07 eV higher with its hole self-trapped (and its self-interaction taken out), so near that a negative U isn't shown.", "At a charge of 0, it has 3 O at 1.43 Å, where In had 6 O at 2.19 Å (of which 3 O are now 2.96 Å away), and lies 1.0 Å off the site. At a charge of +2, it has 4 O at 1.49 to 1.52 Å, where In had 6 O at 2.19 Å (of which 2 O are now 2.47 to 3.26 Å away), and lies 0.7 Å off the site, and one O atom has moved 1.7 Å towards the defect's site, and two O have formed a bond of 1.50 Å. At a charge of +3, with one unpaired electron and 79% of the atoms' spin on two O, it has 4 O at 1.48 to 1.54 Å, where In had 6 O at 2.19 Å (of which 2 O are now 2.46 to 2.96 Å away), and lies 0.8 Å off the site, and one O atom has moved 1.7 Å towards the defect's site, and two O have formed a bond of 1.44 Å.", "At a charge of +4 it or the atoms near it can rearrange, but the best such structure that was found misses being stable by 0.51 eV where it comes nearest: it has 4 O at 1.45 to 1.66 Å, where In had 6 O at 2.19 Å (of which 2 O are now 2.58 to 2.61 Å away), and lies 0.9 Å off the site, and one O atom has moved 1.8 Å towards the defect's site, and two O have formed a bond of 1.45 Å.", "These energies put the crystal 22 meV per atom above its competing phases of other formulas, which is within the functional's error, so it is taken as level with them, which narrows the chemical potentials' range or fixes them.", "The following capture's numbers are only for information, and aren't settled, since one of its two states is never stable. At a charge of +1 the defect can capture an electron from the conduction-band bottom, which frees 2.45 eV. The atoms then move, by 2.6 amu^½ Å in mass-weighted distance, and give 0.97 eV to phonons, so the emission peaks at 1.49 eV. Of that relaxation, 0.31 eV is the correction for the cell's size, mostly for the ions' polarisation beyond it. The motion and its forces are only those within the cell. By the forces that set off that motion, the phonons' mean energy is 50 meV, and so the Huang–Rhys factor is 19. That makes the band 0.52 eV wide at half its height in the cold, and 0.60 eV at 300 K. The two states' parabolas cross 0.57 eV up, which is the classical barrier to capture without light. Any error in HSE06's gap passes into these energies. This capture is at the level (+1/0), 0.57 eV above the valence-band top and 2.45 eV below the conduction-band bottom. That isn't among the levels above, since the state at a charge of +1 misses being stable by 0.07 eV where it comes nearest. In that state the hole traps itself. 79% of its orbital is on one O. The O's bond to Ga, of 1.87 Å, lengthens by 0.12 Å, and its 2 bonds to In, of 2.08 Å, lengthen by 0.12 Å.", "At a charge of +3 the last hole lies on the host, is repelled by the defect, and is bound by less than the valence-band top moves from r²SCAN to HSE06, so that charge isn't counted. Whether a charge more positive than +2 is stable isn't known, since that turns on an energy that this method can't give.", "These numbers aren't settled, and are only for information. With the Fermi level at the valence-band top, the formation energy came out at 1.64 eV at a charge of +4 and 1.13 eV at +3. Counted from the valence-band top, the runs put the level (+3/+2) at 0.55 eV.", "With the Fermi level at the valence-band top, the formation energy is 2.39 eV at a charge of +1. By these runs that charge is never stable.", "O₂ is taken as no richer than at 1000 K and 1 bar, and all else is at 0 K.", "The level (+2/0) lies inside r²SCAN's own valence band, and would leave the gap if it moved with that edge to HSE06's. By this method, but for the move of the valence-band top to HSE06's, the last hole at a charge of +2 is bound hardly more deeply, if at all, than one that traps itself in the perfect crystal, which gains perhaps 0.25 eV with its self-interaction avoided. So it may belong or pass to the host, and that charge may not be stable. HSE06 often makes so wide a gap too narrow, by a few tenths of an eV or, in the widest, by over 2 eV, so levels may lie further from one edge or both than is given, and one just inside the true gap may be missed. The edges' error also passes into the formation energies of charged states, and of those with a shallow or localised carrier.", "At a charge of +2, some of the holes are in a bond between the host's own O atoms. In r²SCAN the lowest such bond that we found in the perfect crystal, calculated likewise, has its own level (+2/0) 0.15 eV below the valence-band top. To move two of the defect's holes into one far away would cost 1.59 eV at +2.", "The chemical potentials rest on energies at 0 K in r²SCAN, by our DFT code, of the elements, the host and any competing phases, each relaxed within its symmetry and searched for lower magnetic states in small cells. Those phases were picked from lists of known and predicted crystals by earlier calculations and learned potentials' estimates, so one may have been missed. Unmeasured cells that seem to be only the host with a little of the guest weren't counted.", "The formation energy depends only on the difference between the two chemical potentials, and other pairs may give the same.", "Between the charges +3 and +2 this B's Bader charge changes by only 0.01 e, so the carriers that make that difference probably lie mostly on the host's atoms.", "Between the charges +2 and 0 this B's Bader charge changes by only 0.01 e, so the carriers that make that difference probably lie mostly on the host's atoms.", "This B has no valence electron left to give once the defect's charge is 0, so at +2 the further holes are on the host's atoms."], "on HSE06": ["Our DFT code then relaxed the perfect cell and six of the defect's structures in HSE06, on the same lattice. The perfect cell's atoms moved by up to 0.01 Å, which gained 0.02 eV, and the defect's structures were given the same moves beforehand. The valence-band top and the gap of 3.06 eV are HSE06's by our DFT code for the crystal's own cell, whose atoms were relaxed likewise, but on a k-mesh and with its symmetry kept. That widened the gap by 0.03 eV.", "A charge of +3 isn't counted, since in r²SCAN the last carrier at +3 lies on the host, and is repelled by the defect.", "At each structure's end our DFT code searched for a lower electronic state, with the net spin free. The atoms were held in that search, so it can miss a state that is lower only once they have moved. For the states that count it found none more than 0.03 eV lower.", "At a charge of +3 the defect was also relaxed from the structure and spin that it has in DD-RSH-CAM, which gave no clearly lower state that it holds tightly.", "With r²SCAN, VASP also relaxed the states that are stable or nearly so in a larger supercell, of 175 atoms whose images lie 12.8 Å apart, and corrected them likewise. That changed their energies by −0.03 eV at +3, +0.12 eV at +2, −0.02 eV at +1 and −0.11 eV at 0. HSE06 wasn't run in that cell, and its energies at those charges are given the same changes. A still larger cell might move a level by up to as much again, either way. Any other charge takes the change of the nearest one that was repeated without a trapped carrier. Where its own hole is spread and not trapped, that state takes the change of the one without it.", "As the Fermi level rises through the gap, the defect's charge seems to go from +3 to +2, then 0. (+3/+2) isn't settled, and came out 0.44 eV above the valence-band top and 2.61 eV below the conduction-band bottom. (+2/0) lies 0.85 eV above the valence-band top and 2.21 eV below the conduction-band bottom. It takes more than one electron at once (negative U), and there the charge +1 lies 0.44 eV higher. No negative state was found to be stable in the gap.", "Counting from the valence-band top, the study from r²SCAN's energies, in HSE06's gap of 3.03 eV on r²SCAN's structure, has (+3/+2) at 0.55 eV; (+2/0) at 0.64 eV. Not all of that study's levels are settled.", "At a charge of 0, it has 3 O at 1.42 Å, where In had 6 O at 2.18 Å (of which 3 O are now 3.01 Å away), and lies 1.0 Å off the site. At a charge of +2, it has 4 O at 1.49 to 1.51 Å, where In had 6 O at 2.18 Å (of which 2 O are now 2.46 to 3.29 Å away), and lies 0.7 Å off the site, and one O atom has moved 1.8 Å towards the defect's site, and two O have formed a bond of 1.47 Å. At a charge of +3, with one unpaired electron and 86% of the atoms' spin on two O, it has 4 O at 1.48 to 1.54 Å, where In had 6 O at 2.18 Å (of which 2 O are now 2.46 to 2.98 Å away), and lies 0.8 Å off the site, and one O atom has moved 1.8 Å towards the defect's site, and two O have formed a bond of 1.43 Å.", "At a charge of +4 it can rearrange, but the best such structure that was found misses being stable by 0.03 eV where it comes nearest: it has 4 O at 1.45 to 1.68 Å, where In had 6 O at 2.18 Å (of which 2 O are now 2.60 Å away), and lies 0.9 Å off the site, and one O atom has moved 1.8 Å towards the defect's site, and two O have formed a bond of 1.42 Å.", "The defect's own relaxation in HSE06 gained 0.09 eV at +4, 0.06 eV at +3, 0.07 eV at +2, 0.05 eV at +1 and 0.06 eV at 0.", "The following capture's numbers are only for information, and aren't settled, since one of its two states isn't counted as stable. At a charge of +2 the defect can capture an electron from the conduction-band bottom, which frees 1.77 eV. Its luminescence isn't settled, since with the atoms held the charge of +1 didn't stay on the defect, so these numbers are only for information. The atoms then rearrange, by 12.2 amu^½ Å in mass-weighted distance, and give 2.06 eV to phonons, which is more than that, so it gives off no light. Of that relaxation, 0.26 eV is the correction for the cell's size, mostly for the ions' polarisation beyond it. The motion and its forces are only those within the cell. An atom moves by 1.5 Å or more, even to the nearest copy of the final structure. Any error in HSE06's gap passes into these energies. So this capture's relaxation may include a step from one well to another, which one pair of parabolas doesn't describe, and no phonon energy, Huang–Rhys factor, barrier or width is given. This capture is at the level (+2/+1), 1.29 eV above the valence-band top and 1.77 eV below the conduction-band bottom. That isn't among the levels above, since the state at a charge of +1 misses being stable by 0.44 eV where it comes nearest. In that state, with one unpaired electron and 84% of the atoms' spin on one O, it has 3 O at 1.42 Å, where In had 6 O at 2.18 Å (of which 3 O are now 2.98 to 3.02 Å away), and lies 1.0 Å off the site.", "In the study in r²SCAN, but for the move of the valence-band top to HSE06's, the last hole at a charge of +2 is bound hardly more deeply, if at all, than one that traps itself in the perfect crystal, which gains perhaps 0.25 eV with its self-interaction avoided. So it may belong or pass to the host, and that charge may not be stable. HSE06 often makes so wide a gap too narrow, by a few tenths of an eV or, in the widest, by over 2 eV, so levels may lie further from one edge or both than is given, and one just inside the true gap may be missed.", "The search can miss holes that are trapped on separate anions, and the hybrid was given a further start for them only where its notes say so, on one choice of atoms. So a state with several holes may lie lower than any here, by some tenths of an eV or more, which would move or add levels on the valence band's side.", "At a charge of +2, some of the holes are in a bond between the host's own O atoms. In HSE06 the lowest such bond that we found in the perfect crystal, calculated likewise, has its own level (+2/0) 0.03 eV above the valence-band top. To move two of the defect's holes into one far away would cost 1.63 eV at +2.", "This B has no valence electron left to give once the defect's charge is 0, so at +2 the further holes are on the host's atoms."], "on DD-RSH-CAM": ["Our DFT code then relaxed the perfect cell and six of the defect's structures in DD-RSH-CAM, on the same lattice. The perfect cell's atoms moved by up to 0.02 Å, which gained 0.06 eV, and the defect's structures were given the same moves beforehand. The valence-band top and the gap of 4.49 eV are DD-RSH-CAM's by our DFT code for the crystal's own cell, whose atoms were relaxed likewise, but on a k-mesh and with its symmetry kept. That widened the gap by 0.06 eV. DD-RSH-CAM's share of exact exchange falls from 100% at short range to 24% at long range, which is the inverse of the crystal's electronic permittivity, and is half way between at 0.3 Å.", "A charge of +4 or +3 isn't counted, since in r²SCAN the last carrier at +3 lies on the host, and is repelled by the defect.", "At each structure's end our DFT code searched for a lower electronic state, with the net spin free. The atoms were held in that search, so it can miss a state that is lower only once they have moved. For the states that count it found none more than 0.03 eV lower.", "At a charge of +3 the defect was also relaxed from the structure and spin that it has in HSE06, which gave no clearly lower state that it holds tightly.", "With r²SCAN, VASP also relaxed the states that are stable or nearly so in a larger supercell, of 175 atoms whose images lie 12.8 Å apart, and corrected them likewise. That changed their energies by −0.03 eV at +3, +0.12 eV at +2, −0.02 eV at +1 and −0.11 eV at 0. DD-RSH-CAM wasn't run in that cell, and its energies at those charges are given the same changes. A still larger cell might move a level by up to as much again, either way. Any other charge takes the change of the nearest one that was repeated without a trapped carrier. Where its own hole is spread and not trapped, that state takes the change of the one without it.", "As the Fermi level rises through the gap, the defect's charge seems to go from +4 to +3, then +2, then 0. (+4/+3) isn't settled, and came out 0.97 eV above the valence-band top and 3.52 eV below the conduction-band bottom. (+3/+2) isn't settled, and came out 1.75 eV above the valence-band top and 2.74 eV below the conduction-band bottom. (+2/0) lies 1.95 eV above the valence-band top and 2.54 eV below the conduction-band bottom. It takes more than one electron at once (negative U), and there the charge +1 lies 0.16 eV higher. No negative state was found to be stable in the gap.", "Counting from the valence-band top, the study from r²SCAN's energies, in HSE06's gap of 3.0 eV, has (+3/+2) at 0.55 eV; (+2/0) at 0.64 eV. That puts (+3/+2) 2.48 eV and (+2/0) 2.38 eV below HSE06's conduction-band bottom. Not all of that study's levels are settled.", "At a charge of 0, it has 3 O at 1.41 Å, where In had 6 O at 2.18 Å (of which 3 O are now 3.07 Å away), and lies 1.0 Å off the site. At a charge of +2, it has 4 O at 1.49 Å, where In had 6 O at 2.18 Å (of which 2 O are now 2.44 to 3.32 Å away), and lies 0.8 Å off the site, and one O atom has moved 1.8 Å towards the defect's site, and two O have formed a bond of 1.44 Å. At a charge of +3, with one unpaired electron and 86% of the atoms' spin on one O, it has 4 O at 1.49 Å, where In had 6 O at 2.18 Å (of which 2 O are now 2.44 to 3.14 Å away), and lies 0.7 Å off the site, and one O atom has moved 1.8 Å towards the defect's site, and two O have formed a bond of 1.44 Å. At a charge of +4, it has 4 O at 1.44 to 1.67 Å, where In had 6 O at 2.18 Å (of which 2 O are now 2.59 Å away), and lies 0.9 Å off the site, and one O atom has moved 1.8 Å towards the defect's site, and two O have formed a bond of 1.40 Å.", "The defect's own relaxation in DD-RSH-CAM gained 0.20 eV at +4, 0.24 eV at +3, 0.15 eV at +2, 0.11 eV at +1 and 0.12 eV at 0.", "The following capture's numbers are only for information, and aren't settled, since one of its two states isn't counted as stable. At a charge of +2 the defect can capture an electron from the conduction-band bottom, which frees 2.38 eV. Its luminescence isn't settled, since with the atoms held the charge of +1 didn't stay on the defect, so these numbers are only for information. The atoms then rearrange, by 12.5 amu^½ Å in mass-weighted distance, and give 2.39 eV to phonons, which is more than that, so it gives off no light. Of that relaxation, 0.26 eV is the correction for the cell's size, mostly for the ions' polarisation beyond it. The motion and its forces are only those within the cell. An atom moves by 1.5 Å or more, even to the nearest copy of the final structure. Any error in DD-RSH-CAM's gap passes into these energies. So this capture's relaxation may include a step from one well to another, which one pair of parabolas doesn't describe, and no phonon energy, Huang–Rhys factor, barrier or width is given. This capture is at the level (+2/+1), 2.10 eV above the valence-band top and 2.38 eV below the conduction-band bottom. That isn't among the levels above, since the state at a charge of +1 misses being stable by 0.16 eV where it comes nearest. In that state, with one unpaired electron and 89% of the atoms' spin on one O, it has 3 O at 1.41 Å, where In had 6 O at 2.18 Å (of which 3 O are now 3.01 to 3.06 Å away), and lies 1.0 Å off the site.", "In the study in r²SCAN, but for the move of the valence-band top to HSE06's, the last hole at a charge of +2 is bound hardly more deeply, if at all, than one that traps itself in the perfect crystal, which gains perhaps 0.25 eV with its self-interaction avoided. So it may belong or pass to the host, and that charge may not be stable. In our tests on oxides of Zn, Cd or main-group metals, DD-RSH-CAM's gap was usually wider than the measured one, in nine of them by 0.7 eV on average. So this gap may be too wide, and levels may lie nearer one edge or both than is given.", "The search can miss holes that are trapped on separate anions, and the hybrid was given a further start for them only where its notes say so, on one choice of atoms. So a state with several holes may lie lower than any here, by some tenths of an eV or more, which would move or add levels on the valence band's side.", "At a charge of +2, some of the holes are in a bond between the host's own O atoms. In DD-RSH-CAM the lowest such bond that we found in the perfect crystal, calculated likewise, has its own level (+2/0) 1.17 eV above the valence-band top. To move two of the defect's holes into one far away would cost 1.55 eV at +2.", "This B has no valence electron left to give once the defect's charge is 0, so at +2 and +4 the further holes are on the host's atoms."]}, "run_times": ["HSE06 single point, with a search for lower states, in our DFT code (63 atoms): 18 s on one H100.", "HSE06 relaxation, with a search for lower states, in our DFT code, 2 runs (63 atoms): 13 to 31 s each on one H100.", "HSE06 band edges of the host in our DFT code (7 atoms): 11 s on 16 vCPUs (AMD EPYC).", "HSE06 relaxation of the host's own cell in our DFT code (7 atoms): 36 s on 8 vCPUs (AMD EPYC).", "HSE06 band edges of the host in our DFT code (7 atoms): 19 s on 8 vCPUs (AMD EPYC).", "HSE06 relaxation, with a search for lower states, in our DFT code, 5 runs (63 atoms): 17 to 26 s each on one H200.", "DD-RSH-CAM single point, with a search for lower states, in our DFT code, 2 runs (63 atoms): 24 to 29 s each on one H100.", "DD-RSH-CAM relaxation, with a search for lower states, in our DFT code, 4 runs (63 atoms): 16 to 37 s each on one H200.", "DD-RSH-CAM band edges of the host in our DFT code (7 atoms): 19 s on 16 vCPUs (AMD EPYC).", "DD-RSH-CAM relaxation of the host's own cell in our DFT code (7 atoms): 60 s on 8 vCPUs (AMD EPYC).", "DD-RSH-CAM band edges of the host in our DFT code (7 atoms): 63 s on 8 vCPUs (Intel Xeon).", "DD-RSH-CAM relaxation, with a search for lower states, in our DFT code, 3 runs (63 atoms): 26 to 37 s each on one H100.", "HSE06 single point, with a search for lower states, in our DFT code (63 atoms): 20 s on one H200.", "HSE06 relaxation, with a search for lower states, in our DFT code (63 atoms): 998 s on 8 vCPUs (Intel Xeon).", "DD-RSH-CAM relaxation, with a search for lower states, in our DFT code (63 atoms): 3,757 s on 8 vCPUs (Intel Xeon).", "HSE06 single point of a reference in our DFT code, 2 runs (1 to 12 atoms): 20 to 26 s each on 8 vCPUs (AMD EPYC).", "r²SCAN single point, with a search for lower states, in our DFT code, 4 runs (63 atoms): 24 to 81 s each on 8 vCPUs (AMD EPYC).", "r²SCAN single point of a reference in our DFT code, 2 runs (1 to 12 atoms): 4 s each on 8 vCPUs (AMD EPYC).", "G₀W₀ of the host in our DFT code (7 atoms): 39 s on 16 vCPUs (AMD EPYC).", "G₀W₀ of a doped supercell in our DFT code (63 atoms): 48 s on 16 vCPUs (AMD EPYC)."]}